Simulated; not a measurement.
{"defect": "a dangling bond on Si, backed by three C", "passivant": "H", "place": "0.8 Å into the 4H-SiC from interface 1, the Si face, (0001), of 4H-SiC under SiO₂", "stack": "SiO₂ on the polar faces of 4H-SiC (model 2)", "series": ["one dangling bond's passivants (at H183, a dangling bond on Si, backed by three C) in a stack of SiO₂ on the polar faces of 4H-SiC (model 2), by the passivant", "H on the dangling bonds in a stack of SiO₂ on the polar faces of 4H-SiC (model 2)"], "model": "The clean cell has 280 atoms and is 11.1 × 11.1 Å in the plane. It repeats 15 Å of 4H-SiC and 11 Å of amorphous SiO₂, with no vacuum. In the plane the 4H-SiC has r²SCAN's lattice constant (a = 3.078 Å). The film is one small, fully bonded network of about 2.3 g/cm³, which stands in for the glass. Interface 1 has 11 Si–O bonds to the film, with one C adatom on three Si. Interface 2 has six C–Si and three C–O bonds to the film. The cell is one of 48 networks that were annealed by switching bonds under a model of springs, with eight H atoms on chosen sorts of site. The learned potential PET-MAD relaxed the lowest, and r²SCAN chose among eight for a low energy, a clean gap, a small field in the channel and a usual density. The cell was aged until 47 anneals and pushes with PET-MAD proposed nothing that r²SCAN put 0.01 eV lower. r²SCAN then relaxed its atoms and its period. A real interface has many local structures, and this is only one. The disorder of so small a cell leaves a built-in field of about 0.6 V/nm in the film, in HSE06, which shifts its levels with depth.", "method": "Plane-wave PAW DFT in our DFT code, with waves that fade out about a cutoff of 510 eV and end at 561, the one k-point (¼, ¼, ¼) and 0.01 eV of Gaussian smearing. The meta-GGA r²SCAN and the screened hybrid HSE06 each relaxed all the atoms, at a fixed lattice. The learned potential PET-MAD, which knows no charge, relaxed 12 starts of the bare defect and 13 with the passivant, and proposed their forms. Rough neutral single points, and then the relaxed states' orbitals, suggested which charges could be stable with the Fermi level between about -1.6 and 4.7 eV on HSE06's scale below. No charge past ±4 was tried, nor past ±2 in a cell that differs from the clean one only by an O atom or an added H. r²SCAN relaxed the likeliest forms, and any that were built by rule, with the charge +1, 0 or −1 when bare and +2 or 0 with the passivant. In each charge that the passivated one held, it also relaxed any new form among the lowest two that another learned potential found from those forms and 32 or more distortions. HSE06 relaxed the lowest of them, and further starts. Each charge's lowest state was then solved again with a free spin and a search for lower electronic states. A charge counts only if it stays at the defect, and its periodic images are removed by this study's own solution of Komsa and Pasquarello's model for layered dielectrics. The single points are only of the charges that HSE06 holds. So small a cell can't show a shallow level. A layer's band edges are calculated apart, in the same functional on a k-mesh, and lined up by the potential at its inner atoms. They are the bulk material's, and lack a thin layer's confinement, though a monolayer's are those of the lone sheet. A crystal's have r²SCAN's shift from spin–orbit coupling, which nothing else has, and a glass's lie in the tails of its bands. No energy has vibrations or temperature.", "known_errors": "Against 10 measured activation energies of H₂'s reaction with dangling bonds and of the H's loss, with zero-point terms, HSE06 was 0.35 eV off on average (16% of their size). That missed our marks, but beat predicting no change between like cases. The others' mean misses were: HISS 0.36 eV (17%), r²SCAN 0.39 eV (18%). At the Si and Ge of a channel, its barriers counted from H₂ in the gas were on average 0.33 eV too low (21%), and its energies to free an H atom 0.48 eV too high (18%). Some of the measured barriers count from H₂ dissolved in the oxide, which could move that first error by 0.1 eV (6%) either way. Those are all in Si, SiGe, SiC or SiO₂, and no other material's, passivant's or step's energy was checked. r²SCAN's anharmonic X–H stretches were on average 2.6% from 12 measured ones, some of them on free surfaces. That failed our check, as it did no better between like cases than predicting no change. Against 10 measured levels of dangling bonds at Si and SiC under SiO₂, HSE06 was 0.58 eV off on average (28% of the gap). That failed our check, as it did no better between like cases than predicting no change. On Si its +1/0 levels were on average 0.31 eV too low (28%), and its 0/−1 levels 0.13 eV too high (12%). On SiC those of a C adatom over a second-layer C, which may not be the measured centre, were 2.01 eV too high (62%). On the hollow site, which was tried afterwards, its +1/0 level was 0.43 eV too low (13%), and its 0/−1 level 0.92 eV too high (28%). Against 46 measured levels of main-group defects in bulk crystals, placed in the middle of such stacks' channels, HSE06 gave a value for 43, and was 0.13 eV off on average (7% of the gap). That missed our marks, but beat predicting no change between like cases. Against 24 measured levels of transition metals placed likewise, HSE06 was 0.18 eV off on average (13% of the gap). That passed our check. Against 9 measured levels in insulators, which are less surely assigned, HSE06 gave a value for 7, and was 0.54 eV off on average (8% of the insulator's calculated gap), mostly too low. That missed our marks, but beat predicting no change between like cases. Against 36 measured valence offsets at insulators, HSE06 was 0.73 eV off on average (36% of their size), mostly too low. That missed our marks, but beat predicting no change between like cases. HSE06's isotropic hyperfine couplings were a median of 22% from 9 measured ones. That missed our marks, but beat predicting no change between like cases. This stack's HSE06 barrier for holes from 4H-SiC into amorphous SiO₂, at its (0001) face, is 0.59 eV (21%) under the median of 4 laboratories' measurements, which span 1.1 eV. This stack's HSE06 barrier for electrons from the valence edge of 4H-SiC into amorphous SiO₂, at its (0001) face, is 0.77 eV (13%) under one laboratory's measurement. A 4×4 k-mesh moved r²SCAN's formation energies of seven defects by up to 0.03 eV (about 1%) in a stack on Si that is 12 Å wide, and a Si vacancy's by 0.18 eV (about 5%) in one of 11 Å. The search for forms had one round unless the method says two, and it can miss a lower one, above all in a glass. After one round, a harder search put some charge over 0.1 eV lower in r²SCAN in 18 of 70 random defects, by 0.55 eV on average (19% of those formation energies) and up to 1.3. After two, a third round did so in 8 of 50 others, by 0.47 eV on average (23% of those formation energies) and up to 1.0. A state with fewer than two unpaired electrons had our DFT code's light search for lower electronic states, and its standard one lowered none of 180 such states. In 139 defects, VASP's r²SCAN levels on the same structures differed by 0.02 eV on average (0.8% of the first layer's HSE06 gap). In 73 cases drawn at random, a wider search from another seed found a passivated form over 0.1 eV lower in r²SCAN for 21, by up to 3.44 eV (74% of its binding energy). In 69 cases, VASP's r²SCAN binding energy on the same structures differed by 0.03 eV on average (0.5%).", "notes": ["The passivated site is the clean stack's own, which was built round this H.", "In each charge the search preferred forms in which the passivant stays as a cap on that atom. One with other bonds can be lower.", "The lone interstitial: In HSE06's charge +1 it brings the new bond C98–H281. In HSE06's charge −1 it brings the new bonds Si78–H281, Si79–H281 and Si83–H281.", "With the passivant: Other charges were tried only in r²SCAN, which gave none that HSE06 took up. This cell can't show a shallow level."], "conventions": "Edges, levels and orbitals count from each functional's own valence edge of 4H-SiC, where that layer comes nearest to the bare defect, though a lone interstitial inside that layer counts from the edge at its own place. A built-in field makes that edge vary with depth, which moves any energy that changes the charge. A binding energy is what it takes to remove the passivant, and a reaction energy is negative where passivation gives energy off. An energy at an edge or at mid-gap has the Fermi level there in 4H-SiC, and each defect in its lowest held charge. Atoms keep their numbers in the clean stack, added ones follow those, and z runs across the layers. Each near atom is at its periodic image nearest the defect, so a bond may cross the cell's edge. An IAO charge is an atom's charge in our DFT code's intrinsic atomic orbitals.", "band_edges_eV": {"HSE06": {"4H-SiC": {"valence": 0.0, "conduction": 3.13}, "amorphous SiO₂": {"valence": -2.23, "conduction": 5.24}}, "HISS": {"4H-SiC": {"valence": 0.0, "conduction": 3.67}, "amorphous SiO₂": {"valence": -2.59, "conduction": 5.95}}, "TASK": {"4H-SiC": {"valence": 0.0, "conduction": 2.96}, "amorphous SiO₂": {"valence": -2.02, "conduction": 6.48}}, "r²SCAN": {"4H-SiC": {"valence": 0.0, "conduction": 2.6}, "amorphous SiO₂": {"valence": -1.82, "conduction": 4.54}}, "G₀W₀ from HSE06, in the bulk crystal, on HSE06's scale, with no like correction to the defect's levels": {"known_error": "G₀W₀'s edges aren't shown to be better than the hybrids'. It has no vertex terms or vibrations, its gap of Si is 1.41 eV, or 26% over the 1.12 measured at room temperature, and a start from r²SCAN made seven crystals' gaps 6 to 15% narrower.", "4H-SiC": {"valence": -0.68, "conduction": 3.01}}}, "binding_energy_eV": {"against a free H atom": {"with both in charge 0": {"HSE06": 3.74, "HISS": 3.83, "r²SCAN": 3.77}, "at the valence edge": {"HSE06": 1.97, "HISS": 1.76, "r²SCAN": 2.5}, "at mid-gap": {"HSE06": 3.54, "HISS": 3.6, "r²SCAN": 3.77}, "at the conduction edge": {"HSE06": 3.54, "HISS": 3.59, "r²SCAN": 3.69}}, "against interstitial H, as found at one place 7.2 Å into the 4H-SiC": {"at the valence edge, where HSE06 gives that the charge +1": {"HSE06": 0.25, "r²SCAN": 1.14}, "at mid-gap, where HSE06 gives that the charge +1": {"HSE06": 3.38, "r²SCAN": 3.71}, "at the conduction edge, where HSE06 gives that the charge −1": {"HSE06": 2.43, "r²SCAN": 2.64}}}, "reaction_energy_at_mid-gap_eV": {"exchanging atoms with H₂ molecules": {"HSE06": -1.27, "HISS": -1.33, "r²SCAN": -1.44}}, "effect on the gap of 4H-SiC": {"bare, it has a deep level in the gap; with the passivant, it is neutral across the gap": ["HSE06", "HISS", "r²SCAN"]}, "lowest_held_charges_as_the_Fermi_level_rises_through_that_gap": {"bare": {"HSE06": ["+1", "0", "−1"], "HISS": ["+1", "0", "−1"], "TASK": ["+1", "0", "−1"], "r²SCAN": ["+1", "0", "−1"]}, "passivated": {"HSE06": ["0"], "HISS": ["0"], "r²SCAN": ["0"]}}, "charge_transition_levels_eV": {"bare": {"+1/0": {"HSE06": 1.77, "HISS": 2.07, "TASK": 1.48, "r²SCAN": 1.27}, "0/−1": {"HSE06": 2.93, "HISS": 3.43, "TASK": 2.77, "r²SCAN": 2.52}}, "passivated": "No deep level was found."}, "agreement_of_the_functionals": {"spread_of_the_binding_energy_at_mid-gap": "0.23 eV, or 6% of HSE06's binding energy", "all_give_the_reaction_with_the_elements_one_sign": true, "all_give_one_effect_on_the_gap": true}, "bare_at_mid-gap_in_HSE06": [{"charge": "+1", "net_spin_moment_mu_B": 0, "atoms": [{"atom": "Si166", "bonds_angstrom": {"C157": 1.809, "C152": 1.811, "C151": 1.812}, "bond_angles_degrees": [118.0, 119.2, 120.4], "iao_charge": 1.21, "iao_charge_in_the_clean_stack": 0.91}], "largest_move_of_a_host_atom_angstrom": {"within 5 Å": 0.39, "beyond": 0.12}, "localised_orbitals": [{"eV": 2.61, "spin": "both", "filling": 0.0, "share_on_the_near_atoms": 0.69, "largest_shares": {"Si166": 0.36}}], "included_correction_for_periodic_images_eV": 0.1}], "passivated_in_HSE06": [{"charge": "0", "net_spin_moment_mu_B": 0, "atoms": [{"atom": "Si166", "bonds_angstrom": {"H183": 1.467, "C151": 1.878, "C157": 1.88, "C152": 1.89}, "bond_angles_degrees": [105.5, 107.7, 109.3, 110.0, 112.1, 112.2], "iao_charge": 0.91, "iao_charge_in_the_clean_stack": 0.91}, {"atom": "H183", "bonds_angstrom": {"Si166": 1.467}, "iao_charge": -0.11, "iao_charge_in_the_clean_stack": -0.11}], "distances_across_the_defect_angstrom": {"Si166–H183": 1.47}, "largest_move_of_a_host_atom_angstrom": {"within 5 Å": 0.0, "beyond": 0.0}, "included_correction_for_periodic_images_eV": 0.0, "near_atoms_angstrom": {"Si166": [0.01, 0.0, -0.73], "H183": [-0.01, 0.0, 0.73], "C151": [-1.29, 1.25, -1.25], "C157": [-0.4, -1.74, -1.32], "C152": [1.74, 0.47, -1.34], "O239": [1.4, -0.1, 2.5], "O233": [1.14, -2.48, 1.0], "O234": [2.06, 2.05, 0.93], "O256": [-2.91, 0.3, 0.98], "Si171": [0.95, -2.87, -0.63], "Si174": [-2.98, 0.65, -0.64], "Si169": [2.14, 2.18, -0.69], "Si190": [2.08, -1.45, 1.86], "O252": [-1.36, -0.88, 2.85], "Si201": [-2.61, -1.06, 1.85], "Si208": [2.04, 1.4, 2.4], "Si136": [-1.27, 1.24, -3.18], "Si142": [-0.4, -1.73, -3.21], "Si137": [1.73, 0.49, -3.22]}}], "hydrogen's_vibrations_in_r²SCAN": {"charge": "0", "stretches_with_only_that_bond's_atoms_moving_per_cm": [{"bond": "Si166–H183", "length_angstrom": 1.467, "with_H": {"harmonic": 2335, "anharmonic_fundamental": 2278}, "with_D": {"harmonic": 1680, "anharmonic_fundamental": 1650}}], "harmonic_modes_of_its_H_with_all_other_atoms_held_per_cm": [807, 863, 2302], "their_zero_point_energy_eV": {"H": 0.246, "D": 0.174}}, "charges_tried_and_not_held_with_the_passivant": {"r²SCAN": {"+2": "a hole lay in the stack's own filled states, wholly or in part"}}, "run_times": ["r²SCAN relaxation in our DFT code, 26 runs (279 to 281 atoms): 42 to 240 s each on 16 vCPUs (AMD EPYC, Intel Xeon).", "search of the defect's forms with the learned potential PET-MAD, 4 runs (279 to 281 atoms): 229 to 588 s each on 16 vCPUs (AMD EPYC, Intel Xeon).", "r²SCAN single point with a search for lower states in our DFT code, 8 runs (279 to 281 atoms): 83 to 156 s each on 16 vCPUs (AMD EPYC).", "r²SCAN rough single points on the proposed forms in our DFT code, 9 runs (279 to 281 atoms): 41 to 99 s each on 16 vCPUs (AMD EPYC).", "HSE06 relaxation in our DFT code (280 atoms): 280 s on 16 vCPUs (AMD EPYC).", "HSE06 single point with a search for lower states in our DFT code, 5 runs (279 to 281 atoms): 28 to 37 s each on one H200.", "HSE06 relaxation in our DFT code, 9 runs (279 to 281 atoms): 12 to 23 s each on one H200.", "HSE06 single point with a search for lower states in our DFT code, 3 runs (279 to 281 atoms): 31 to 35 s each on one H100.", "HISS single point with a search for lower states in our DFT code, 2 runs (279 atoms): 49 s each on one H100.", "HISS single point with a search for lower states in our DFT code, 3 runs (279 to 280 atoms): 49 to 70 s each on one H200.", "TASK single point with a search for lower states in our DFT code, 4 runs (279 to 280 atoms): 91 to 141 s each on 16 vCPUs (AMD EPYC).", "relaxations with a learned potential, and not DFT, 7 runs (280 to 281 atoms): 6 to 17 s each on one shared H100.", "r²SCAN displacements of hydrogen in our DFT code (280 atoms): 433 s on 16 vCPUs (AMD EPYC)."]}